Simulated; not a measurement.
{"formula": "LiRuAs", "space_group": "P4/nmm", "property": "Mössbauer parameters", "of": {"nucleus": "99Ru"}, "method": {"name": "r²SCAN", "program": "dft", "known_error": "In our tests its isomer shifts missed 11 measured ones by 0.06 mm/s on average, of a range of 1.9."}, "notes": ["The parameters are for atoms at rest. Velocities are for the γ ray of 89.4 keV. The coupling is eQVzz, for the excited level's tabulated quadrupole moment Q of +231 mb (Stone, IAEA, INDC(NDS)-0833, 2021).", "The isomer shift is against Ru metal, from the density at the nucleus by a straight line that is fitted to the measured shifts of 11 sites. Four of those are complex ions, which we calculated in salts of our own choice. We haven't compared this nucleus's calculated couplings with measured ones."], "values": {"sites": {"Ru": {"isomer_shift_mm_per_s": -0.48, "quadrupole_coupling_mm_per_s": 0.37, "Vzz_1e21_V_per_m2": 4.73, "asymmetry": 0, "Vzz_axis": "along c"}}}, "structure": {"origin_choice": 2, "cell": {"a": 4.031, "c": 6.055}, "sites": [["Li", "2c", 0.25, 0.25, 0.3329], ["Ru", "2a", 0.75, 0.25, 0], ["As", "2c", 0.25, 0.25, 0.7742]], "relaxed_in": "r²SCAN", "starting_structure": "a calculated one, made by putting other elements into a structure from the Materials Project or the Crystallography Open Database and relaxing it with the learned potential PET-OMat"}, "ground_state": {"method": "r²SCAN", "program": "dft", "energy_above_hull_meV_per_atom": 0, "magnetic_order": "none"}, "notes_on_the_results": {"notes": ["By Löwdin's projections, Ru's d orbitals hold 7.57 electrons, and dxy + dx²−y² − (dxz + dyz)/2 − dz² is −0.26, with z along the axis of Vzz. These counts move charge from anions to cations, so they compare only between sites with like neighbours, and to about 0.03 electron. A positive imbalance makes Vzz more positive, but uneven p orbitals, which aren't counted, often outweigh it."]}, "run_times": {"this_property": ["r²SCAN single point with electric field gradients (6 atoms, 4,046 k-points): 6 s on 16 vCPUs (AMD EPYC).", "r²SCAN single point with electric field gradients (6 atoms, 1,792 k-points): 7 s on 4 vCPUs (AMD EPYC).", "r²SCAN single point (6 atoms, 864 k-points): 6 s on 4 vCPUs (AMD EPYC).", "Together these used 2.5 vCPU-minutes."]}}